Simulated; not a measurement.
{"formula": "Sr8Sb4OF2", "space_group": "I4/mmm", "property": "electric field gradients and quadrupole couplings", "method": {"name": "r²SCAN+rVV10", "program": "dft", "known_error": "In our tests on 74 crystals, 83 quadrupole couplings of various elements lay typically 10% from the measured ones, and within 25% four times in five, though small ones can be far off."}, "notes": ["The gradients are for atoms at rest. Vzz is the tensor's principal value of largest size. A coupling is the size of eQVzz/h, for the isotope's tabulated quadrupole moment Q (Stone, IAEA, INDC(NDS)-0833, 2021). A site's number counts its element's sites in the structure's order.", "Spin–orbit coupling is left out, which can move the gradients at and beside Sb. In our tests it moved some heavy elements' by next to nothing, and Bi's in Bi₂Se₃ by over half.", "The remaining notes are on the crystal's structure and ground state.", "The gap in r²SCAN+rVV10 is typically 20 to 30% too narrow, by our tests.", "With spin–orbit coupling a gap in r²SCAN+rVV10 is usually too narrow, so it needn't be nearer the real one than the gap without."], "values": {"sites": {"Sr1": {"Vzz_1e21_V_per_m2": -12.3, "asymmetry": 0.24, "isotope": "87Sr", "quadrupole_coupling_size_MHz": 90.9, "highest_NQR_line_MHz": 15.1}, "Sr2": {"Vzz_1e21_V_per_m2": -2.62, "asymmetry": 0.0, "isotope": "87Sr", "quadrupole_coupling_size_MHz": 19.3, "highest_NQR_line_MHz": 3.22}, "Sr3": {"Vzz_1e21_V_per_m2": -0.33, "asymmetry": 0.0, "isotope": "87Sr", "quadrupole_coupling_size_MHz": 2.45, "highest_NQR_line_MHz": 0.408}, "Sr4": {"Vzz_1e21_V_per_m2": -4.23, "asymmetry": 0.0, "isotope": "87Sr", "quadrupole_coupling_size_MHz": 31.2, "highest_NQR_line_MHz": 5.2}, "Sb1": {"Vzz_1e21_V_per_m2": -3.57, "asymmetry": 0.0, "Vzz_axis": "along c (along its bonds to F and Sr)", "isotope": "121Sb", "quadrupole_coupling_size_MHz": 46.8, "highest_NQR_line_MHz": 14.0}, "Sb2": {"Vzz_1e21_V_per_m2": -3.22, "asymmetry": 0.0, "Vzz_axis": "along c (towards a neighbouring Sr)", "isotope": "121Sb", "quadrupole_coupling_size_MHz": 42.2, "highest_NQR_line_MHz": 12.7}, "O": {"Vzz_1e21_V_per_m2": 4.77, "asymmetry": 0.0, "isotope": "17O", "quadrupole_coupling_size_MHz": 2.95, "highest_NQR_line_MHz": 0.885}, "F": {"Vzz_1e21_V_per_m2": -2.81, "asymmetry": 0.0}}}, "structure": {"cell": {"a": 4.909, "c": 35.729}, "sites": [["Sr", "4c", 0, 0.5, 0], ["Sr", "4d", 0, 0.5, 0.25], ["Sr", "4e", 0, 0, 0.0828], ["Sr", "4e", 0, 0, 0.3407], ["Sb", "4e", 0, 0, 0.1781], ["Sb", "4e", 0, 0, 0.4333], ["O", "2a", 0, 0, 0], ["F", "4e", 0, 0, 0.2715]], "relaxed_in": "r²SCAN+rVV10", "starting_structure": "a calculated one, made by putting other elements into a structure from the Materials Project or the Crystallography Open Database and relaxing it with the learned potential PET-OMat"}, "ground_state": {"method": "r²SCAN+rVV10", "program": "dft", "energy_above_hull_meV_per_atom": 17, "magnetic_order": "none"}, "notes_on_the_results": {"notes": ["By Löwdin's projections, Sb1's p orbital along the axis of Vzz holds 1.37 electrons, and the two across it 1.35 each on average; Sb2's p orbital along the axis of Vzz holds 1.36 electrons, and the two across it 1.34 each on average. These counts move charge from anions to cations, so they compare only between sites with like neighbours, and to about 0.03 electron. In our tests an imbalance of under 0.2 electron followed the gradient poorly."]}, "run_times": {"this_property": ["r²SCAN+rVV10 single point with electric field gradients (15 atoms, 128 k-points): 42 s on 4 vCPUs (AMD EPYC).", "r²SCAN+rVV10 single point (15 atoms, 128 k-points): 42 s on 4 vCPUs (AMD EPYC).", "Together these used 5.6 vCPU-minutes."]}}